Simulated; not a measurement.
{"formula": "Na2CePuBr8", "space_group": "P2/m", "property": "effective masses", "method": {"name": "r²SCAN+U without spin–orbit coupling or phonons, as the bare bands' conductivity masses, averaged over each edge's carriers at 300 K", "program": "The DFT code and BoltzTraP2 26.3.1"}, "notes": ["A carrier's mass is the harmonic mean over directions.", "The distance to the next band is the least at one k-point, among the states within 0.1 eV of the edge.", "The moments are held in their order, which a real crystal may have lost at 300 K. Another order, even of nearly the same energy, can halve or double a heavy mass.", "Values are capped at 50 mₑ. A heavier mass is only rough, and the interpolation's noise can make it far too light.", "These masses can depend strongly on the U, and with the same U two codes differed by a quarter in one of our tests. Real carriers in such a crystal may hop as small polarons, which are left out.", "In reality an actinide's 5f bands are much changed by spin–orbit coupling and by correlation, which are left out, so the figures for any edge that is made of them are only a rough guide.", "The remaining notes are on the crystal's structure and ground state.", "A partly filled 5f shell has several states in r²SCAN, and a calculation can end in one that is up to 0.1 eV per atom above the lowest, with another gap and another ranking of the magnetic orders.", "r²SCAN puts the filled 5f levels of plutonium too high and the empty ones too low, so the real gap may be much wider than r²SCAN's, as it was by 1.5 to 2 eV in our tests of three dioxides.", "With spin–orbit coupling a gap in r²SCAN+U is usually too narrow, so it needn't be nearer the real one than the gap without.", "r²SCAN+U can choose the wrong magnetic order, or give one to a crystal that really has none."], "caution": "Some of these results are doubtful; see the notes after them.", "values": {"electron_mass_mₑ": "over 50", "electron_masses_by_direction_mₑ": {"along b": "over 50", "along c": "over 50", "normal to the bc plane": "over 50"}, "electron_density_of_states_mass_mₑ": 17, "effective_density_of_conduction_states_at_300_K_per_cm3": 1.7e+21, "distance_to_the_next_conduction_band_of_its_spin_eV": 0.2, "hole_mass_mₑ": "over 50", "hole_masses_by_direction_mₑ": {"along c": "over 50", "along b": "over 50", "normal to the bc plane": "over 50"}, "hole_density_of_states_mass_mₑ": 20, "effective_density_of_valence_states_at_300_K_per_cm3": 2.2e+21, "distance_to_the_next_valence_band_of_its_spin_eV": 0.11}, "structure": {"cell": {"a": 6.713, "b": 8.818, "c": 7.022, "beta": 92.57}, "sites": [["Na", "2i", 0, 0.253, 0], ["Ce", "1g", 0.5, 0, 0.5], ["Pu", "1h", 0.5, 0.5, 0.5], ["Br", "2m", 0.2358, 0, 0.1684], ["Br", "2n", 0.2384, 0.5, 0.1697], ["Br", "4o", 0.2683, 0.2543, 0.6571]], "relaxed_in": "r²SCAN+U (U = 1 eV on Ce)", "starting_structure": "a calculated one from the Alexandria database"}, "ground_state": {"method": "r²SCAN+U", "program": "dft", "energy_above_hull_meV_per_atom": 29, "magnetic_order": "antiferromagnetic"}, "notes_on_the_results": {"notes": ["Electrons: 270 mₑ along b, 430 along c and 10000 normal to the bc plane, with a harmonic mean of 480. Their density-of-states mass, with all bands and valleys, is 16.7 mₑ. At the edge's own wavevector, the next band of its spin lies 0.22 eV higher. Among the states within 0.1 eV of the edge, that vertical distance falls to about 0.20 eV.", "Holes: 1300 mₑ along c, 9000 along b and over 100000 normal to the bc plane, with a harmonic mean of 3400. Their density-of-states mass, with all bands and valleys, is 19.5 mₑ. At the edge's own wavevector, the next band of its spin lies 0.12 eV lower. Among the states within 0.1 eV of the edge, that vertical distance falls to about 0.11 eV.", "The gap of these bands, 1.07 eV, is well under HSE06's, 3.47, so their edges may be other states than the real ones, or have other shapes.", "The conduction band may be cerium's 4f, which r²SCAN misplaces.", "The magnetic cell is twice as large as the crystal's primitive cell. That folds the bands, so the next band can be the same one, brought from another wavevector.", "The remaining notes are on the crystal's structure and ground state.", "The ground state's moments on plutonium are the spins alone, without the orbital moments that spin–orbit coupling brings. The real moments on plutonium, and their order, may be quite different, or they may vanish.", "Relaxing the crystal in its magnetic order failed or led to another order, so its structure is not its own minimum."], "on_the_method": {"known_error": "We have no test on magnets or on bands as narrow as its electrons' and holes', whose masses depend strongly on the functional and the U, and whose real carriers often hop as small polarons."}}, "run_times": {"this_property": ["r²SCAN+U single point with band energies, 6 runs (24 atoms, 48 k-points, spin-polarised): from 2.8 min (bands at 25 k-points) to 21 min (bands at 320 k-points) on 16 vCPUs (Intel Xeon), summing to 70 min.", "BoltzTraP2, band interpolation and Boltzmann transport (24 atoms, 14 bands, 25 irreducible k-points): 6 s on 4 vCPUs (AMD EPYC).", "Together these used 19 vCPU-hours."]}}